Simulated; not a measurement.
{"formula": "Sc2SnTe4", "space_group": "C2/m", "property": "Seebeck coefficient against doping and temperature", "of": {"carriers": "holes"}, "method": {"name": "Boltzmann equation at a constant relaxation time, on r²SCAN's bands with spin–orbit coupling and without rVV10", "program": "The DFT code and BoltzTraP2 26.3.1", "known_error": "In our tests on six undoped semimetals at 300 K, it had the wrong sign in four, and missed the measured coefficients by 9 to 177 μV/K. In later tests with the DFT code on ScAs and WSi₂, whose bands overlap by over 1 eV, it had the right signs, and missed their small coefficients by up to 7 μV/K. In our tests on 18 doped crystals with gaps under 1 eV in r²SCAN, it missed 76 measured coefficients by 24 μV/K in the median, and nine in ten by under 100."}, "notes": ["BoltzTraP2 interpolated the bands from 486 k-points that symmetry leaves distinct, and misses further points near the edges by about 1 meV.", "Each mass is that of one parabolic band with as many holes and the same conductivity or Seebeck coefficient. Those are of the holes alone, and count the undoped crystal's own among them.", "The values without an axis are for grains of all orientations side by side. In so low a symmetry the axes are the conductivity's principal ones, which are found anew at each doping and temperature.", "While one sign of carrier conducts, the coefficient depends on how the relaxation time changes with energy, and not on its length. The second set of values has scattering in proportion to the density of states, which in doped crystals missed measurements by more, nearly always falling short, and sometimes had the wrong sign.", "Doping only moves the Fermi level in the static crystal's bands, which is crude at 10²¹ per cm³. Phonon drag and polarons are left out, and whether the crystal can be so doped or so heated isn't calculated."], "caution": "Some of these results are doubtful; see the notes after them.", "values": {"net_doping_per_cm3": [1e+18, 1e+19, 1e+20, 1e+21], "seebeck_coefficient_microvolt_per_K": {"300 K": [-62, 56, 78, null], "600 K": [-58, -28, 111, null], "900 K": [-44, -31, 74, 63]}, "seebeck_coefficient_with_scattering_by_density_of_states_microvolt_per_K": {"300 K": [17, 76, 49, null], "600 K": [46, 58, 80, null], "900 K": [57, 60, 79, 3]}, "seebeck_coefficient_by_axis_microvolt_per_K": {"best conducting": {"300 K": [-100, 17, 89, null], "600 K": [-89, -62, 130, null], "900 K": [-72, -61, 104, 70]}, "second": {"300 K": [-37, 88, 73, null], "600 K": [-24, 9, 95, null], "900 K": [-6, 7, 45, 58]}, "third": {"300 K": [-16, 84, 71, null], "600 K": [-52, -22, 105, null], "900 K": [-52, -39, 67, 55]}}, "conductivity_over_relaxation_time_1e18_per_ohm_m_s": {"300 K": [0.91, 0.97, 5.5, null], "600 K": [3.3, 3.3, 5.8, null], "900 K": [6.8, 6.7, 7.9, 41]}, "conductivity_over_relaxation_time_by_axis_1e18_per_ohm_m_s": {"best conducting": {"300 K": [1.3, 1.3, 6.3, null], "600 K": [4.3, 4.2, 6.9, null], "900 K": [8.1, 7.9, 9.4, 58]}, "second": {"300 K": [0.77, 0.87, 5.9, null], "600 K": [3.3, 3.3, 6.3, null], "900 K": [7.3, 7.3, 8.5, 36]}, "third": {"300 K": [0.65, 0.77, 4.2, null], "600 K": [2.4, 2.4, 4.3, null], "900 K": [5.0, 5.0, 5.7, 28]}}, "undoped_seebeck_coefficient_microvolt_per_K": {"300 K": -76, "600 K": -62, "900 K": -45}, "undoped_seebeck_coefficient_with_scattering_by_density_of_states_microvolt_per_K": {"300 K": 8, "600 K": 44, "900 K": 56}, "undoped_seebeck_coefficient_by_axis_microvolt_per_K": {"best conducting": {"300 K": -112, "600 K": -92, "900 K": -74}, "second": {"300 K": -52, "600 K": -28, "900 K": -7}, "third": {"300 K": -31, "600 K": -55, "900 K": -54}}, "undoped_conductivity_over_relaxation_time_1e18_per_ohm_m_s": {"300 K": 0.92, "600 K": 3.4, "900 K": 6.8}, "undoped_conductivity_over_relaxation_time_by_axis_1e18_per_ohm_m_s": {"best conducting": {"300 K": 1.3, "600 K": 4.3, "900 K": 8.1}, "second": {"300 K": 0.77, "600 K": 3.3, "900 K": 7.3}, "third": {"300 K": 0.65, "600 K": 2.4, "900 K": 5.0}}, "undoped_carriers_of_each_sign_per_cm3": {"300 K": 6.8e+18, "600 K": 2.8e+19, "900 K": 6.4e+19}, "fermi_level_below_the_valence_band_top_eV": {"300 K": [0.0, 0.02, 0.13, null], "600 K": [0.01, 0.02, 0.12, null], "900 K": [0.04, 0.04, 0.11, 0.5]}, "conductivity_mass_in_electron_masses": {"300 K": [0.51, 0.51, 0.52, null], "600 K": [0.52, 0.52, 0.52, null], "900 K": [0.54, 0.54, 0.54, 0.69]}, "seebeck_mass_in_electron_masses": {"300 K": [0.55, 0.56, 0.59, null], "600 K": [0.58, 0.58, 0.6, null], "900 K": [0.61, 0.61, 0.61, 0.72]}, "highest_power_factor_over_relaxation_time_1e10_W_per_m_K2_s": {"300 K": 3.4, "600 K": 9.7, "900 K": 18}, "doping_at_that_power_factor_per_cm3": {"300 K": 8e+19, "600 K": 2e+20, "900 K": 5e+20}, "seebeck_coefficient_at_that_power_factor_microvolt_per_K": {"300 K": 88, "600 K": 91, "900 K": 86}, "with_a_coefficient_of_at_least_100_microvolt_per_K": {"highest_power_factor_over_relaxation_time_1e10_W_per_m_K2_s": {"300 K": 3.3, "600 K": 9.5, "900 K": 17}, "doping_at_that_power_factor_per_cm3": {"300 K": 6e+19, "600 K": 2e+20, "900 K": 3e+20}, "seebeck_coefficient_at_that_power_factor_microvolt_per_K": {"300 K": 102, "600 K": 101, "900 K": 100}}, "gap_of_these_bands_eV": 0.03}, "structure": {"cell": {"a": 16.125, "b": 4.199, "c": 7.226, "beta": 114.55}, "sites": [["Sc", "4i", 0.259, 0, 0.278], ["Sn", "2a", 0, 0, 0], ["Te", "4i", 0.129, 0, 0.4681], ["Te", "4i", 0.3565, 0, 0.0145]], "relaxed_in": "r²SCAN+rVV10", "starting_structure": "a calculated one from the Alexandria database"}, "ground_state": {"method": "r²SCAN+rVV10", "program": "dft", "energy_above_hull_meV_per_atom": 44, "magnetic_order": "none"}, "notes_on_the_results": {"notes": ["The undoped crystal's own electrons and holes change the coefficient by 10 μV/K or more up to 10¹⁹ per cm³ at 300 K, up to 10²⁰ at 600 K and up to 10²⁰ at 900 K, and the second set's often at heavier doping and lower temperature too. Those values, of which some even have their sign reversed, hang on the gap, and on giving electrons and holes the same relaxation time. r²SCAN usually makes a gap too narrow. HSE06 gives these bands a gap of 0.27 eV.", "The bands have a gap of 0.03 eV, against a gap of 0.10 eV without spin–orbit coupling. A narrow gap or an overlap can change much with the method, and these results with it.", "Within 0.3 eV of their top, the valence bands have maxima at the zone-boundary point k = (1, 0, 0) (one valley). Here k is in the reciprocal axes of the conventional cell. Valleys with a barrier of under 15 meV between them count as one.", "The undoped values hang on the gap, and the coefficient above all on the assumption that electrons and holes have the same relaxation time. At 300, 600 and 900 K the two sets disagree even in its sign, so the bands alone don't settle it.", "A null Seebeck coefficient at one doping is where the Fermi level would lie over 0.5 eV beyond the gap, which wasn't calculated.", "The highest power factor is sought among the dopings of 10¹⁷ to 10²¹ per cm³ that give the coefficient the carriers' own sign, and leave the Fermi level within 0.5 eV of the gap. At 300, 600 and 900 K its coefficient is under 100 μV/K in size, so the carriers' own conduction of heat would leave a poor thermoelectric.", "The remaining notes are on the crystal's structure and ground state.", "In r²SCAN+rVV10, a gap as narrow as this crystal's is often half the real one, or less."]}, "run_times": {"this_property": ["r²SCAN single point, 2 runs (7 atoms): 7 s (48 k-points) and 17 s (200 k-points) on 4 vCPUs (AMD EPYC).", "r²SCAN single point with band energies (7 atoms, 120 k-points, bands at 146 k-points): 7 s on 16 vCPUs (AMD EPYC).", "r²SCAN single point with band energies, 3 runs (7 atoms, 120 k-points): from 10 s (bands at 28 k-points) to 14 s (bands at 10 k-points) on 4 vCPUs, summing to 34 s.", "r²SCAN+SOC single point with band energies, 3 runs (7 atoms, 80 k-points): from 16 s (bands at 58 k-points) to 40 s (bands at 236 k-points) on 16 vCPUs (AMD EPYC), summing to 95 s.", "BoltzTraP2, band interpolation and Boltzmann transport (7 atoms, 7 bands, 486 irreducible k-points): 5 s on 4 vCPUs (AMD EPYC).", "BoltzTraP2, band interpolation and search for valleys (7 atoms, 7 bands, 486 irreducible k-points): 3 s on 4 vCPUs (AMD EPYC).", "Together these used 32 vCPU-minutes."]}}